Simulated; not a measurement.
{"series": "Ions by the loss of all but NO2 from the nitryl compounds XNO2, in the gas", "what_changes": "the group X", "about": "These values are gathered from the members' own records, and the series may have further members that aren't given here. A pair of members is compared in the methods that have both. The methods disagree on it if two put it in opposite orders, each by more than any stated margin, and it's otherwise too close to tell if one is within that margin. Signs are counted likewise. A percentage is null where the mean size is within the margin. Agreement between methods doesn't show that they're right.", "quantities": [{"quantity": "the threshold at 0 K of dissociative attachment, with the electron on what is lost, in eV", "methods_and_checks": ["A threshold is the least energy that an electron has to bring for the parts at rest, with no barrier or resonance calculated, and a negative one means that the step gives out energy. Single points in PySCF, in a triple-zeta basis with diffuse functions (quadruple zeta for CCSD(T)), on ωB97X-D3(BJ) structures, with a shared spin–orbit shift and, unless the value is vertical, zero-point energy. A member may never have been made. Each ion has the lowest form that any start reached. Other isomers weren't searched for, and may lie lower. Thresholds of attachment aren't checked against measurements."], "members": [{"member": "e⁻ + MeNO2 → NO2 + CH3⁻", "ωB97M-V": 2.53, "PBE0-D3(BJ)": 2.54, "r²SCAN-D4": 2.37, "B2GP-PLYP-D3(BJ)": 2.47, "CCSD(T)": 2.49}, {"member": "e⁻ + HNO3 → NO2 + OH⁻", "ωB97M-V": 0.4, "PBE0-D3(BJ)": 0.5, "r²SCAN-D4": 0.41, "B2GP-PLYP-D3(BJ)": 0.18, "CCSD(T)": 0.25}, {"member": "e⁻ + ClNO2 → NO2 + Cl⁻", "ωB97M-V": -2.13, "PBE0-D3(BJ)": -2.02, "r²SCAN-D4": -1.99, "B2GP-PLYP-D3(BJ)": -2.18, "CCSD(T)": -2.12}], "agreement": {"margin": 0.05, "all methods": {"on_each_member's_sign": {"agree": 3, "disagree": 0}, "on_each_pair's_order": {"agree": 3, "disagree": 0}}, "PBE0-D3(BJ) against ωB97M-V": {"on_each_member's_sign": {"agree": 3, "disagree": 0}, "on_each_pair's_order": {"agree": 3, "disagree": 0}, "mean_difference": 0.0733, "mean_absolute_difference_as_percent_of_the_mean_size": 4.3, "mean_absolute_difference_in_changes_between_members_as_percent_of_their_mean_size": 2.1}, "r²SCAN-D4 against ωB97M-V": {"on_each_member's_sign": {"agree": 3, "disagree": 0}, "on_each_pair's_order": {"agree": 3, "disagree": 0}, "mean_difference": -0.00333, "mean_absolute_difference_as_percent_of_the_mean_size": 6.1, "mean_absolute_difference_in_changes_between_members_as_percent_of_their_mean_size": 6.4}, "B2GP-PLYP-D3(BJ) against ωB97M-V": {"on_each_member's_sign": {"agree": 3, "disagree": 0}, "on_each_pair's_order": {"agree": 3, "disagree": 0}, "mean_difference": -0.11, "mean_absolute_difference_as_percent_of_the_mean_size": 6.5, "mean_absolute_difference_in_changes_between_members_as_percent_of_their_mean_size": 3.6}, "CCSD(T) against ωB97M-V": {"on_each_member's_sign": {"agree": 3, "disagree": 0}, "on_each_pair's_order": {"agree": 3, "disagree": 0}, "mean_difference": -0.06, "mean_absolute_difference_as_percent_of_the_mean_size": 4.0, "mean_absolute_difference_in_changes_between_members_as_percent_of_their_mean_size": 3.4}}}, {"quantity": "the threshold at 0 K of dissociative ionisation, in eV", "methods_and_checks": ["A threshold is the least energy that an electron has to bring for the parts at rest, with no barrier or resonance calculated, and a negative one means that the step gives out energy. Single points in PySCF, in a triple-zeta basis with diffuse functions (quadruple zeta for CCSD(T)), on ωB97X-D3(BJ) structures, with a shared spin–orbit shift and, unless the value is vertical, zero-point energy. A member may never have been made. Each ion has the lowest form that any start reached. Other isomers weren't searched for, and may lie lower. The check that follows covers only the members that are marked as within it. On 16 measured thresholds of dissociative ionisation (of halomethanes, three hydrides and three carbonyls), ωB97M-V is off by a mean of 0.25 eV (2.1%), which passes the limit of 3% that was set beforehand, as do its trends."], "members": [{"member": "e⁻ + MeNO2 → NO2⁺ + CH3 + 2 e⁻", "note": "It's within the check.", "ωB97M-V": 12.23, "PBE0-D3(BJ)": 12.15, "r²SCAN-D4": 11.88, "B2GP-PLYP-D3(BJ)": 11.94, "CCSD(T)": 12.08}, {"member": "e⁻ + HNO3 → NO2⁺ + OH + 2 e⁻", "note": "It's within the check.", "ωB97M-V": 11.76, "PBE0-D3(BJ)": 11.76, "r²SCAN-D4": 11.67, "B2GP-PLYP-D3(BJ)": 11.43, "CCSD(T)": 11.56}, {"member": "e⁻ + ClNO2 → NO2⁺ + Cl + 2 e⁻", "ωB97M-V": 11.11, "PBE0-D3(BJ)": 11.19, "r²SCAN-D4": 11.23, "B2GP-PLYP-D3(BJ)": 10.84, "CCSD(T)": 10.94}], "agreement": {"margin": 0.05, "all methods": {"on_each_member's_sign": {"agree": 3, "disagree": 0}, "on_each_pair's_order": {"agree": 3, "disagree": 0}}, "PBE0-D3(BJ) against ωB97M-V": {"on_each_member's_sign": {"agree": 3, "disagree": 0}, "on_each_pair's_order": {"agree": 3, "disagree": 0}, "mean_difference": 0.0, "mean_absolute_difference_as_percent_of_the_mean_size": 0.5, "mean_absolute_difference_in_changes_between_members_as_percent_of_their_mean_size": 14.3}, "r²SCAN-D4 against ωB97M-V": {"on_each_member's_sign": {"agree": 3, "disagree": 0}, "on_each_pair's_order": {"agree": 3, "disagree": 0}, "mean_difference": -0.107, "mean_absolute_difference_as_percent_of_the_mean_size": 1.6, "mean_absolute_difference_in_changes_between_members_as_percent_of_their_mean_size": 42.0}, "B2GP-PLYP-D3(BJ) against ωB97M-V": {"on_each_member's_sign": {"agree": 3, "disagree": 0}, "on_each_pair's_order": {"agree": 3, "disagree": 0}, "mean_difference": -0.297, "mean_absolute_difference_as_percent_of_the_mean_size": 2.5, "mean_absolute_difference_in_changes_between_members_as_percent_of_their_mean_size": 5.4}, "CCSD(T) against ωB97M-V": {"on_each_member's_sign": {"agree": 3, "disagree": 0}, "on_each_pair's_order": {"agree": 3, "disagree": 0}, "mean_difference": -0.173, "mean_absolute_difference_as_percent_of_the_mean_size": 1.5, "mean_absolute_difference_in_changes_between_members_as_percent_of_their_mean_size": 4.5}}}, {"quantity": "the threshold at 0 K of dissociative attachment, with the electron on what remains, in eV", "methods_and_checks": ["A threshold is the least energy that an electron has to bring for the parts at rest, with no barrier or resonance calculated, and a negative one means that the step gives out energy. Single points in PySCF, in a triple-zeta basis with diffuse functions (quadruple zeta for CCSD(T)), on ωB97X-D3(BJ) structures, with a shared spin–orbit shift and, unless the value is vertical, zero-point energy. A member may never have been made. Each ion has the lowest form that any start reached. Other isomers weren't searched for, and may lie lower. Thresholds of attachment aren't checked against measurements."], "members": [{"member": "e⁻ + MeNO2 → NO2⁻ + CH3", "ωB97M-V": 0.31, "PBE0-D3(BJ)": 0.44, "r²SCAN-D4": 0.31, "B2GP-PLYP-D3(BJ)": 0.29, "CCSD(T)": 0.28}, {"member": "e⁻ + HNO3 → NO2⁻ + OH", "ωB97M-V": -0.17, "PBE0-D3(BJ)": 0.05, "r²SCAN-D4": 0.1, "B2GP-PLYP-D3(BJ)": -0.21, "CCSD(T)": -0.23}, {"member": "e⁻ + ClNO2 → NO2⁻ + Cl", "ωB97M-V": -0.82, "PBE0-D3(BJ)": -0.52, "r²SCAN-D4": -0.34, "B2GP-PLYP-D3(BJ)": -0.8, "CCSD(T)": -0.86}], "agreement": {"margin": 0.05, "all methods": {"on_each_member's_sign": {"agree": 2, "disagree": 1}, "on_each_pair's_order": {"agree": 3, "disagree": 0}}, "PBE0-D3(BJ) against ωB97M-V": {"on_each_member's_sign": {"agree": 2, "disagree": 0, "too_close_to_tell": 1}, "on_each_pair's_order": {"agree": 3, "disagree": 0}, "mean_difference": 0.217, "mean_absolute_difference_as_percent_of_the_mean_size": 50.0, "mean_absolute_difference_in_changes_between_members_as_percent_of_their_mean_size": 15.0}, "r²SCAN-D4 against ωB97M-V": {"on_each_member's_sign": {"agree": 2, "disagree": 1}, "on_each_pair's_order": {"agree": 3, "disagree": 0}, "mean_difference": 0.25, "mean_absolute_difference_as_percent_of_the_mean_size": 57.7, "mean_absolute_difference_in_changes_between_members_as_percent_of_their_mean_size": 42.5}, "B2GP-PLYP-D3(BJ) against ωB97M-V": {"on_each_member's_sign": {"agree": 3, "disagree": 0}, "on_each_pair's_order": {"agree": 3, "disagree": 0}, "mean_difference": -0.0133, "mean_absolute_difference_as_percent_of_the_mean_size": 6.2, "mean_absolute_difference_in_changes_between_members_as_percent_of_their_mean_size": 5.3}, "CCSD(T) against ωB97M-V": {"on_each_member's_sign": {"agree": 3, "disagree": 0}, "on_each_pair's_order": {"agree": 3, "disagree": 0}, "mean_difference": -0.0433, "mean_absolute_difference_as_percent_of_the_mean_size": 10.0, "mean_absolute_difference_in_changes_between_members_as_percent_of_their_mean_size": 2.7}}}]}